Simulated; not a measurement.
{"formula": "Y4Al2O9", "space_group": "P2_1/c", "property": "point defect", "of": {"defect": "Y vacancy", "site": ["Y", "4e", 0.4092, 0.6326, 0.0587]}, "method": {"name": "HSE06 supercell at one k-point, with the atoms held where r²SCAN left them after a search in PBEsol, and corrected for its size", "program": "VASP 6.6.1, with our DFT code for the band gap and the permittivities, and pydefect 0.10.1 for the correction", "known_error": "This sort of defect wasn't checked systematically, but donors' levels deeper than 0.1 eV were 0.3 eV from measured ones on average, and anion vacancies' 0.5 eV."}, "notes": ["The remaining notes are on the crystal's structure and ground state.", "The gap in r²SCAN is typically 20 to 30% too narrow, by our tests."], "caution": "Some of these results are doubtful; see the notes after them.", "structure": {"cell": {"a": 7.347, "b": 10.415, "c": 11.135, "beta": 108.35}, "sites": [["Y", "4e", 0.0852, 0.117, 0.4117], ["Y", "4e", 0.2321, 0.6118, 0.7131], ["Y", "4e", 0.2764, 0.0941, 0.8051], ["Y", "4e", 0.4092, 0.6326, 0.0587], ["Al", "4e", 0.0883, 0.6801, 0.3842], ["Al", "4e", 0.4551, 0.1748, 0.1243], ["O", "4e", 0.0258, 0.5244, 0.3293], ["O", "4e", 0.0332, 0.2286, 0.7477], ["O", "4e", 0.1134, 0.7366, 0.5366], ["O", "4e", 0.1891, 0.0033, 0.6064], ["O", "4e", 0.3185, 0.7228, 0.3824], ["O", "4e", 0.3218, 0.2366, 0.9779], ["O", "4e", 0.3334, 0.0002, 0.3911], ["O", "4e", 0.4329, 0.0104, 0.1414], ["O", "4e", 0.4759, 0.2418, 0.7659]], "relaxed_in": "r²SCAN", "starting_structure": "a calculated one from the Materials Project"}, "values": {"stable_charges": null, "transition_levels": null}, "ground_state": {"method": "r²SCAN", "program": "our DFT code", "energy_above_hull_meV_per_atom": 22, "magnetic_order": "none"}, "notes_on_the_results": {"notes": ["Charges from +3 to −3 were calculated, in a supercell of 120 atoms whose images lie 11.2 Å apart. There, at one mean-value k-point, away from Γ, VASP relaxed 70 defect structures with PBEsol, and then, with r²SCAN, the best at each charge that the defect held. A relaxation stops, often at its first step in the second functional, once it is predicted to gain under 4 meV more in the first or 8 meV in the second, and that gain is counted. One that runs out of steps may have up to 50 meV left. The size correction (after Kumagai and Oba) uses a static permittivity of 12.4 to 14.3 by axis. Of three sites it is on the one that is lowest at a charge of −3, by 0.60 and 1.06 eV in PBEsol. Its other charges were started only there, and on another site its levels may differ. Of the four sites that Y has, only three were calculated.", "VASP then ran HSE06 on seven of the defect's structures and on the perfect cell, with the atoms held. Those are the states that were stable in r²SCAN or might become so, and the hybrid hasn't tested any other charge. The valence-band top is the perfect cell's highest level, moved by r²SCAN's step from its k-point to the true top, and the gap of 6.1 eV is HSE06's by our DFT code.", "Its levels in HSE06 aren't settled, since not every run finished soundly.", "Counting from the valence-band top, the study from r²SCAN's energies, in the same gap, has (+3/+2) at 0.25 eV; (+2/+1) at 0.90 eV; (+1/0) at 1.39 eV; (0/−2) at 1.60 eV; (−2/−3) at 1.89 eV.", "These further numbers aren't settled. By HSE06's own states, at +2, +1, 0, −1, −2 and −3, (+2/+1) lies 0.47 eV above the valence-band top, (+1/0) lies 1.49 eV above the valence-band top, (0/−2) lies 1.70 eV above the valence-band top and (−2/−3) lies 1.87 eV above the valence-band top.", "Another form of this crystal is 2 meV per atom lower, so this one may be unstable to a distortion that this supercell can't hold."]}, "run_times": {"this_property": ["Our DFT code, r²SCAN single point (60 atoms, 12 k-points): 17 s on 16 vCPUs (AMD EPYC).", "Our DFT code, HSE06 single point with band energies (60 atoms, 6 k-points, bands at 1 k-point): 2.3 min on 32 vCPUs (AMD EPYC).", "Our DFT code, r²SCAN single point with band energies (60 atoms, 36 k-points, bands at 4 k-points): 21 s on 16 vCPUs (AMD EPYC).", "Our DFT code, r²SCAN DFPT Γ-point phonons, permittivity and Born charges with their ground state (60 atoms, 12 k-points, further k-points of its own for the field's response): 6.9 min on 16 vCPUs (AMD EPYC).", "pydefect, finite-size charge corrections, 83 runs: 2 to 4 s each on 4 vCPUs, summing to 3.3 min.", "Its runs, timed or not, include those on the perfect crystal, and the semilocal search for the defect's structures."]}}